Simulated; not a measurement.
{"formula": "MnPtGa", "space_group": "P6_3/mmc", "property": "relaxed structure and ground state", "method": {"name": "RPBE", "program": "dft", "in_general": "The crystal is relaxed with density functional theory in a plane-wave PAW code, using RPBE, a GGA functional, with spin. DFT starts from a learned potential's guess (PET-MAD or PET-OMat) where that lies near the starting structure, and from the starting structure too where the guess goes far. A few collinear magnetic orders are tried wherever a moment survives, and the relaxation keeps the starting symmetry unless such an order lowers it. All this is at 0 K, for perfectly ordered crystals, without zero-point energy, spin–orbit coupling, a Hubbard U or long-range dispersion forces."}, "structure": {"cell": {"a": 4.384, "c": 5.623}, "sites": [["Mn", "2a", 0, 0, 0], ["Pt", "2c", "1/3", "2/3", 0.25], ["Ga", "2d", "1/3", "2/3", 0.75]], "relaxed_in": "RPBE", "starting_structure": "a measured one from the Crystallography Open Database", "before_relaxation": {"space_group": "P6_3/mmc", "cell": {"a": 4.328, "c": 5.576}, "sites": [["Mn", "2a", 0, 0, 0], ["Pt", "2c", "1/3", "2/3", 0.25], ["Ga", "2d", "1/3", "2/3", 0.75]]}}, "values": {"volume_Å3_per_atom": 15.6, "density_g_per_cm3": 11.35, "formation_energy_eV_per_atom": -0.491, "band_gap_eV": 0.0, "magnetic_order": "antiferromagnetic", "net_spin_moment_μB_per_formula_unit": 0.0, "largest_atomic_spin_moment_μB": 3.79}, "measured": ["Measured at an unlisted temperature: a = 4.328 Å and c = 5.576 Å (Journal of the Less-Common Metals 99, 125, 1984; COD 1523336). The relaxed volume is 3.5% larger."], "notes_on_the_results": {"notes": ["Relaxed MnPtGa: space group P6_3/mmc, 6 atoms in the primitive cell, 15.60 Å³ per atom, 11.35 g/cm³", "Neighbours: Mn has 2 Mn at 2.81 Å, 6 Pt at 2.90 Å and 6 Ga at 2.90 Å. Pt has 5 Ga (3 at 2.53 and 2 at 2.81 Å) and 6 Mn at 2.90 Å. Ga has 5 Pt (3 at 2.53 and 2 at 2.81 Å) and 6 Mn at 2.90 Å. The shortest Pt–Pt distance is 3.78 Å and Ga–Ga 3.78 Å.", "Formation energy: −0.491 eV per atom, from α-Mn (space group I-43m, taken as ferrimagnetic, unlike the real metal), fcc Pt (space group Fm-3m) and α-Ga (space group Cmce).", "Magnetism: antiferromagnetic, with no net moment. Spins are opposed in all of the Mn–Mn pairs at 2.81 Å. The spins form alternating (001) layers, 2.8 Å apart. The moments within atomic spheres, whose radii are about 0.4 of each atom's shortest bond and so grow with it, are Mn ±3.79 μB.", "This is the lowest state found from seven collinear starts. On the structure relaxed from parallel spins, rougher runs with fewer k-points give the states these energies in meV per Mn, by the share of Mn–Mn pairs that are opposed: half at 2.83 Å and none at 4.38 Å, −4.3; this order (all at 2.83 Å and none at 4.38 Å), −2.8; parallel, 0; none at 2.83 Å and 1/3 at 4.38 Å, +15.0. With each relaxed and with the full k-points, this state lies 12.3 meV per Mn below parallel spins. The order that is lowest in the list ends 2.9 meV per Mn above this one. The list leaves out further states, from +48 up.", "Band gap (RPBE): none, so it is a metal. The density of states at the Fermi level, averaged over about 0.1 eV, is 0.45 per eV per atom."]}, "run_times": {"this_calculation": ["RPBE single point, 12 runs (spin-polarised): from 4 s (6 atoms, 108 k-points) to 29 s (12 atoms, 605 k-points) on 4 vCPUs (AMD EPYC), summing to 2.4 min.", "RPBE single point (24 atoms, 112 k-points, spin-polarised, light settings): 8 s on 16 vCPUs (AMD EPYC).", "RPBE relaxation (6 atoms, 567 k-points, spin-polarised, 6 steps): 9 s on 4 vCPUs (AMD EPYC).", "RPBE relaxation, 5 runs (spin-polarised): from 5 s (6 atoms, 567 k-points, 4 steps) to 16 s (6 atoms, 1,089 k-points, 4 steps) on 16 vCPUs, summing to 49 s.", "RPBE single point with band energies (6 atoms, 1,210 k-points, bands at 300 k-points, spin-polarised): 8 s on 16 vCPUs (AMD EPYC).", "Together these used 27 vCPU-minutes."]}}